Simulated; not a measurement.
{"formula": "KInI2", "space_group": "P4/mmm", "property": "band gap", "method": {"name": "HSE06, without phonons or spin–orbit coupling, but for the values that name the coupling", "program": "dft", "known_error": "In our tests on 31 oxides and halides of Zn, Cd, Ga, In, Ge, Sn or Sb, HSE06's gap was nearly always narrower than the measured one, by 0.55 eV on average."}, "notes": ["The change that spin–orbit coupling makes to the gap is from HSE06 made self-consistent with it."], "values": {"band_gap_eV": 1.91, "gap_type": "direct", "valence_top_at": "R", "conduction_bottom_at": "R", "least_direct_gap_eV": 1.91, "band_gap_with_spin_orbit_eV": 1.82, "least_direct_gap_with_spin_orbit_eV": 1.82}, "structure": {"cell": {"a": 4.908, "c": 6.939}, "sites": [["K", "1a", 0, 0, 0], ["In", "1d", 0.5, 0.5, 0.5], ["I", "1b", 0, 0, 0.5], ["I", "1c", 0.5, 0.5, 0]], "relaxed_in": "r²SCAN+rVV10", "starting_structure": "a calculated one from the Open Quantum Materials Database"}, "ground_state": {"method": "r²SCAN+rVV10", "program": "dft", "energy_above_hull_meV_per_atom": 30, "band_gap_eV": 1.59, "band_gap_with_spin_orbit_eV": 1.51, "magnetic_order": "none"}, "run_times": {"this_property": ["HSE06 single point, 2 runs (4 atoms): 4 s (32 k-points) and 11 s (64 k-points) on 16 vCPUs (Intel Xeon).", "HSE06+SOC single point (4 atoms, 32 k-points): 31 s on 16 vCPUs (Intel Xeon).", "Together these used 12 vCPU-minutes."]}}